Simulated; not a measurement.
{"material": "amorphous SiO₂/largely crystalline HfO₂ with an oxide layer of 50% Ga and 50% Yb", "family": "dipole layers between amorphous silica and largely crystalline hafnia", "design": {"dopant": "Ga", "codopant": "Yb", "share": 50}, "added_cations_1e14_per_cm2": {"Ga": 3.63, "Yb": 3.63}, "method": "Learned potentials made this structure. NEP89 quenched the two films, and PET-MAD relaxed them, and then, with every mass set to 25 u, melted the middle of the stack at 5000 K, held it at 3200 K for 4.5 ps, cooled it to 1400 K in 9 ps and then to 100 K, and relaxed it. r²SCAN in VASP at 420 eV (PAW, Γ point, dipole correction) then relaxed it for up to 12 steps, towards 0.12 eV/Å. Atoms tagged 0 stayed where the potentials put them, and those tagged 2 moved as one body. A threshold shift is the vacuum step of a blank, which is the same stack with a layer of HfO₂, less this stack's. The learned potential is poor for open 4f shells, so it melted Lu in place of Yb, and only the DFT relaxation tells the two apart. There Yb is trivalent, with its 4f electrons held in the core, so their levels are left out of the gap. Our DFT code has no PAW file of Eu, Gd or Yb with 4f in the core, so VASP calculated these cells. The undoped ones are our DFT code's.", "check_against_measurements": "This method missed its check: for six elements, differences between mean shifts were 0.32 V off, where 0.25 was allowed and predicting no change gives 0.44. That supports a large change's direction, and not its size. The other quantities are unchecked. No measured shift was compared for Ga. No measured shift was compared for Yb.", "limits": "There is no silicon channel, gate metal or fixed charge, and the layer was put at the interface by hand. The potentials have no explicit long-range electrostatics. PET-MAD's energies favour large dipoles more than r²SCAN's do, so it probably exaggerates differences between layers. The slab's free faces can set its gap. The melt's height is fixed by an assumed volume for each oxide, which the added thickness mostly repeats.", "note": "This is one small glass. Its step scatters from glass to glass by 0.6 to 1.2 V, depending on the layer, so only the mean of many is a prediction. A state's shares are of its weight inside VASP's PAW spheres, and another division would give other shares.", "zero_of_the_shifts": "The blank only adds HfO₂ to HfO₂, which should shift nothing, yet its vacuum step lies 0.26 ± 0.05 V from that of the stack with no layer, for an unknown cause. So the zero of these shifts is unsure by about that much, and those from the blank were mostly more negative than the measured ones.", "threshold_shift_of_all_cells_V": {"mean": 0.029, "standard_error": 0.077, "cells": 128, "mean_from_the_stack_with_no_layer": 0.294}, "r2SCAN": {"vacuum_step_hafnia_less_silica_eV": -1.903, "slab_gap_eV": 3.311, "highest_filled_state_shares": {"Si": 0.0, "O": 0.93, "Hf": 0.02, "Yb": 0.03, "Ga": 0.02}, "lowest_empty_state_shares": {"Si": 0.0, "O": 0.13, "Hf": 0.86, "Yb": 0.01, "Ga": 0.0}, "threshold_shift_V": 0.124, "largest_force_left_eV_per_angstrom": 1.227, "dopants": {"Ga": {"effective_coordination_number": 4.11, "oxygen_bond_angstrom": 1.889, "share_of_its_oxygens_on_Si": 0.22, "share_of_its_oxygens_on_Hf": 0.83}, "Yb": {"effective_coordination_number": 4.37, "oxygen_bond_angstrom": 2.194, "share_of_its_oxygens_on_Si": 0.39, "share_of_its_oxygens_on_Hf": 0.72}}, "Si_O_Si_bridges": 42, "oxygens_on_one_Si": 12, "O_O_bonds": 0}, "structure_from_the_learned_potentials": {"cell_angstrom": [10.5, 10.5, 29.0], "elements": "Si O O Si O O O O O O O O O O Si O O O O Si O Si O Si O O O Si O O Si O Si Si O O O O O Si O O Si Si Si Si Si O O O O O O Si Si O O O Si Si Si Si O O O O O O Si Si O O O O O Hf O O Hf Hf O O O Hf Hf O Hf O Hf O O Hf O O O O O O O O O O Hf Hf O Hf O Hf Hf Hf O O Hf O O O O O O O O Hf O O O O O O Hf O O Hf O Hf Hf O Hf O Hf Hf Hf O O O O Yb O Ga O O Ga Ga O O Ga O Yb Yb O O O O Yb O", "tags": "01100000110010110111111101010010011001101110101111100110110000110000011012222112121222122211122222122121112111112111221112112121122211112221212211111111111111111111", "positions_angstrom": [[5.218, 5.362, 8.163], [3.291, 5.436, 11.97], [7.876, 3.935, 9.358], [4.324, 3.213, 6.274], [1.137, 1.319, 6.09], [6.629, 0.207, 6.293], [0.399, 10.289, 8.244], [4.559, 6.758, 7.604], [3.963, 3.264, 16.211], [2.563, 6.228, 14.505], [2.836, 3.386, 5.632], [2.194, 7.564, 6.82], [0.975, 8.54, 10.157], [7.838, 1.337, 8.41], [1.15, 3.1, 9.444], [9.991, 5.095, 10.357], [4.456, 1.588, 6.403], [8.948, 9.101, 9.808], [5.334, 8.322, 13.529], [8.124, 2.08, 12.597], [4.792, 5.242, 9.773], [4.34, 9.862, 9.601], [3.498, 0.499, 10.335], [2.975, 1.697, 11.231], [0.028, 6.51, 5.672], [6.802, 2.875, 13.297], [10.154, 7.907, 7.825], [0.679, 8.395, 11.746], [5.563, 3.87, 5.398], [4.366, 4.037, 7.697], [1.604, 0.268, 13.516], [4.326, 9.26, 6.452], [7.028, 4.199, 6.1], [8.844, 5.267, 9.231], [9.699, 7.646, 11.815], [3.38, 8.829, 8.816], [7.637, 2.713, 6.308], [5.039, 8.927, 10.729], [3.945, 3.016, 11.175], [1.472, 2.885, 6.369], [1.518, 2.073, 10.664], [8.065, 6.638, 9.804], [5.807, 9.111, 12.16], [0.607, 7.782, 6.502], [2.106, 5.94, 12.959], [0.201, 0.11, 6.623], [8.405, 7.917, 10.8], [7.447, 3.016, 16.013], [0.692, 5.091, 12.865], [5.735, 0.177, 12.475], [0.765, 9.865, 12.414], [1.792, 2.91, 7.96], [9.182, 0.542, 6.312], [3.551, 4.549, 10.635], [8.465, 2.405, 9.508], [9.522, 5.233, 7.721], [8.044, 1.848, 10.973], [2.103, 4.403, 9.88], [10.381, 8.952, 9.057], [7.81, 1.194, 6.808], [5.103, 0.162, 6.844], [3.623, 8.076, 7.391], [10.073, 2.657, 9.24], [2.884, 1.143, 12.781], [5.194, 0.178, 8.452], [0.514, 9.245, 5.788], [6.644, 5.122, 7.395], [0.252, 3.848, 5.896], [9.777, 5.136, 6.134], [5.534, 7.551, 14.981], [1.74, 7.455, 12.467], [8.309, 4.967, 5.412], [9.34, 3.204, 12.733], [5.619, 8.46, 21.777], [5.621, 5.741, 21.593], [2.123, 6.996, 23.174], [2.122, 5.742, 21.593], [6.418, 1.886, 18.288], [7.353, 4.711, 14.538], [5.617, 1.74, 23.166], [8.881, 7.515, 18.11], [3.868, 0.447, 23.531], [5.523, 4.372, 18.1], [7.368, 9.578, 22.063], [0.37, 4.333, 22.08], [2.117, 3.215, 21.784], [2.107, 0.015, 19.255], [7.366, 2.888, 23.6], [9.116, 1.74, 23.169], [9.119, 3.219, 21.787], [9.508, 4.967, 17.935], [2.491, 4.578, 15.873], [7.375, 9.916, 19.693], [7.368, 8.142, 23.596], [2.113, 0.492, 21.579], [9.123, 5.747, 21.599], [9.116, 0.493, 21.58], [2.121, 8.462, 21.776], [2.284, 9.814, 14.578], [0.367, 2.887, 23.602], [5.618, 0.49, 21.578], [3.688, 6.886, 18.83], [3.869, 4.33, 22.073], [0.345, 3.319, 18.178], [0.395, 4.468, 19.953], [5.465, 5.768, 19.509], [3.871, 8.144, 23.595], [2.153, 5.765, 19.481], [7.548, 3.974, 17.806], [0.33, 3.317, 14.196], [0.372, 9.792, 19.948], [3.842, 4.593, 20.06], [5.62, 6.994, 23.175], [3.891, 9.705, 19.97], [6.887, 8.258, 15.745], [3.742, 1.608, 18.971], [7.366, 0.446, 23.535], [3.873, 5.699, 23.548], [5.781, 5.98, 14.675], [0.76, 3.408, 16.213], [0.843, 1.457, 18.629], [3.87, 9.579, 22.059], [7.442, 4.965, 19.8], [9.961, 8.177, 15.381], [7.37, 5.699, 23.553], [6.228, 0.489, 15.234], [9.12, 8.465, 21.785], [7.624, 5.551, 16.472], [9.434, 6.164, 19.562], [5.62, 3.214, 21.781], [0.377, 5.7, 23.556], [2.116, 1.74, 23.167], [0.648, 7.035, 19.634], [5.45, 0.498, 19.414], [7.27, 8.702, 17.811], [8.314, 10.44, 17.017], [0.371, 9.581, 22.061], [0.365, 0.446, 23.536], [9.122, 6.997, 23.181], [9.606, 6.38, 16.279], [7.369, 4.333, 22.078], [2.414, 9.241, 17.681], [3.867, 2.888, 23.596], [0.374, 8.143, 23.595], [5.423, 9.76, 17.827], [9.26, 0.565, 19.277], [0.583, 1.348, 14.119], [9.492, 5.135, 12.108], [4.255, 7.799, 16.03], [2.256, 3.683, 14.143], [6.989, 1.316, 16.617], [4.11, 8.421, 17.849], [7.956, 5.614, 12.884], [8.967, 2.564, 18.506], [4.035, 3.188, 18.055], [9.48, 4.859, 14.925], [8.369, 9.735, 14.868], [1.902, 8.12, 15.698], [7.281, 8.48, 11.802], [2.331, 4.224, 18.074], [1.109, 6.217, 16.658], [6.155, 7.411, 18.729], [5.158, 1.542, 13.838], [8.436, 0.745, 13.432]]}, "structure_after_r2SCAN": {"cell_angstrom": [10.5, 10.5, 29.0], "elements": "Si O O Si O O O O O O O O O O Si O O O O Si O Si O Si O O O Si O O Si O Si Si O O O O O Si O O Si Si Si Si Si O O O O O O Si Si O O O Si Si Si Si O O O O O O Si Si O O O O O Hf O O Hf Hf O O O Hf Hf O Hf O Hf O O Hf O O O O O O O O O O Hf Hf O Hf O Hf Hf Hf O O Hf O O O O O O O O Hf O O O O O O Hf O O Hf O Hf Hf O Hf O Hf Hf Hf O O O O Yb O Ga O O Ga Ga O O Ga O Yb Yb O O O O Yb O", "tags": "01100000110010110111111101010010011001101110101111100110110000110000011012222112121222122211122222122121112111112111221112112121122211112221212211111111111111111111", "positions_angstrom": [[5.218, 5.362, 8.163], [3.654, 5.417, 11.869], [7.96, 3.908, 9.418], [4.324, 3.213, 6.274], [1.137, 1.319, 6.09], [6.629, 0.207, 6.293], [0.399, 10.289, 8.244], [4.559, 6.758, 7.604], [4.621, 3.192, 15.757], [2.923, 6.138, 14.303], [2.836, 3.386, 5.632], [2.194, 7.564, 6.82], [1.005, 8.564, 10.145], [7.838, 1.337, 8.41], [1.172, 3.18, 9.452], [10.244, 4.938, 10.218], [4.456, 1.588, 6.403], [8.98, 9.068, 9.846], [5.478, 8.2, 13.384], [8.357, 1.983, 12.567], [4.993, 5.18, 9.761], [4.366, 9.847, 9.591], [3.425, 0.438, 10.279], [3.019, 1.675, 11.171], [0.028, 6.51, 5.672], [7.096, 2.853, 13.234], [10.154, 7.907, 7.825], [0.832, 8.352, 11.728], [5.563, 3.87, 5.398], [4.366, 4.037, 7.697], [1.841, 0.167, 13.549], [4.326, 9.26, 6.452], [7.028, 4.199, 6.1], [8.951, 5.205, 9.248], [9.816, 7.744, 11.945], [3.38, 8.829, 8.816], [7.637, 2.713, 6.308], [5.178, 8.98, 10.69], [4.08, 2.922, 11.105], [1.472, 2.885, 6.369], [1.555, 2.168, 10.707], [8.274, 6.568, 9.923], [5.932, 9.19, 12.136], [0.607, 7.782, 6.502], [2.421, 5.905, 12.768], [0.201, 0.11, 6.623], [8.523, 7.884, 10.877], [8.35, 2.859, 15.688], [1.118, 4.912, 12.614], [5.793, 0.228, 12.49], [0.838, 9.741, 12.583], [1.792, 2.91, 7.96], [9.182, 0.542, 6.312], [3.743, 4.469, 10.565], [8.538, 2.362, 9.491], [9.522, 5.233, 7.721], [8.198, 1.763, 10.96], [2.287, 4.399, 9.841], [10.381, 8.952, 9.057], [7.81, 1.194, 6.808], [5.103, 0.162, 6.844], [3.623, 8.076, 7.391], [10.132, 2.582, 9.191], [2.957, 1.075, 12.701], [5.194, 0.178, 8.452], [0.514, 9.245, 5.788], [6.644, 5.122, 7.395], [0.252, 3.848, 5.896], [9.777, 5.136, 6.134], [6.04, 7.434, 14.722], [1.955, 7.384, 12.285], [8.309, 4.967, 5.412], [9.66, 3.047, 12.676], [6.45, 8.31, 21.386], [6.451, 5.591, 21.201], [2.954, 6.845, 22.783], [2.952, 5.592, 21.201], [7.303, 1.736, 17.9], [7.854, 4.598, 14.385], [6.448, 1.59, 22.774], [9.582, 7.368, 17.792], [4.698, 0.297, 23.139], [6.294, 4.177, 17.714], [8.199, 9.428, 21.671], [1.2, 4.183, 21.689], [2.948, 3.065, 21.392], [2.942, -0.067, 18.931], [8.197, 2.737, 23.209], [9.947, 1.59, 22.777], [9.95, 3.068, 21.396], [10.226, 4.762, 17.661], [3.09, 4.454, 15.575], [8.197, 9.747, 19.279], [8.199, 7.992, 23.205], [2.944, 0.341, 21.188], [9.954, 5.596, 21.207], [9.947, 0.343, 21.188], [2.952, 8.312, 21.385], [2.624, 9.726, 14.532], [1.198, 2.736, 23.21], [6.448, 0.339, 21.187], [4.448, 6.765, 18.638], [4.7, 4.18, 21.681], [1.104, 3.144, 17.913], [1.229, 4.299, 19.605], [6.233, 5.609, 19.114], [4.702, 7.993, 23.204], [2.903, 5.627, 19.089], [8.322, 3.706, 17.538], [0.789, 3.189, 14.023], [1.21, 9.669, 19.595], [4.63, 4.458, 19.674], [6.451, 6.844, 22.784], [4.748, 9.567, 19.594], [7.475, 8.166, 15.268], [4.585, 1.466, 18.591], [8.197, 0.295, 23.144], [4.703, 5.548, 23.156], [6.292, 5.852, 14.493], [1.351, 3.389, 15.965], [1.657, 1.286, 18.206], [4.701, 9.428, 21.667], [8.202, 4.801, 19.45], [10.622, 7.9, 15.135], [8.201, 5.549, 23.161], [6.095, 0.749, 15.237], [9.951, 8.314, 21.393], [8.303, 5.4, 16.257], [10.188, 6.034, 19.215], [6.45, 3.064, 21.39], [1.208, 5.549, 23.164], [2.947, 1.59, 22.776], [1.387, 6.871, 19.381], [6.309, 0.391, 19.02], [7.996, 8.557, 17.328], [8.907, 10.201, 16.375], [1.202, 9.43, 21.669], [1.195, 0.295, 23.144], [9.953, 6.847, 22.79], [10.312, 6.147, 16.052], [8.2, 4.182, 21.686], [3.202, 9.1, 17.466], [4.698, 2.738, 23.205], [1.205, 7.993, 23.203], [6.235, 9.638, 17.482], [10.075, 0.359, 18.904], [0.82, 1.209, 14.218], [9.864, 4.915, 12.017], [4.867, 7.624, 15.875], [2.741, 3.497, 13.903], [7.661, 1.157, 16.062], [4.93, 8.3, 17.7], [8.372, 5.553, 12.749], [9.781, 2.381, 18.318], [4.804, 3.026, 17.618], [10.079, 4.773, 14.636], [9.179, 9.312, 14.285], [2.623, 7.99, 15.624], [7.43, 8.532, 11.852], [3.113, 4.022, 17.711], [1.843, 6.084, 16.627], [6.82, 7.258, 18.218], [5.175, 1.776, 13.812], [8.644, 0.642, 13.4]]}, "run_times": ["melt and quench of 2 cells with the learned potential PET-MAD, 64 runs (164 atoms): 2,583 to 5,877 s each on 4 vCPUs (AMD EPYC, Intel Xeon).", "r²SCAN relaxation in VASP, 128 runs (164 atoms): 961 to 6,635 s each on 16 vCPUs (AMD EPYC, Intel Xeon).", "HSE06 single point in VASP, 4 runs (164 atoms): 1,147 to 1,885 s each on 16 vCPUs (AMD EPYC, Intel Xeon)."]}